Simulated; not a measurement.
{"material": "amorphous B₀.₉Al₀.₁N₁ on GaN", "family": "amorphous insulators on GaN and silicon carbide", "design": {"channel": "GaN", "host": "B", "guest": "Al", "share": 0.1, "nitrogen": 1}, "what": "one periodic stack of amorphous B₀.₉Al₀.₁N₁ and GaN(0001), with two interfaces", "formula": "Al8Ga120B75H18N209", "method": "Quenched from the melt with the learned potential PET-MAD, and partly relaxed in r²SCAN with the channel's inner planes held. The barriers use this stack's line-up, HSE06 edges for the channel, and dielectric-dependent PBE0 edges for the vibrating glass. The channel is two mirrored halves, whose backs are capped with hydrogen and face each other across a gap.", "check_against_measurements": {"summary": "Barriers for holes were compared with 18 photoemission values from three groups, mostly of simple oxides on GaN. A change of insulator within one group's values was 0.63 eV off, against 1.03 eV for predicting no change, but among the metal oxides alone it was hardly better than predicting no change. Barriers for electrons failed the same check (1.6 eV off, no better than no change), and oxynitrides, the interface's own dipole and the other properties are unchecked.", "properties": {"barrier for holes": {"bar": "missed, with an error in a change of 0.63 eV, where 0.5 was allowed and predicting no change gives 1.03", "least_change_taken_as_resolved": "0.65 eV"}}, "failed": {"barrier for electrons": "an error in a change of 1.63 eV, against a bar of 0.50 and 1.60 for predicting no change"}}, "known_limit": "Against 12 measured cases on GaN and SiC, ten of this method's conduction edges were within about 0.8 eV, as often high as low. MgO's was about 3 eV too low, and that of an oxide of Al and Ti 1.5 eV too high. So a change in the barrier for electrons between insulators was no better than predicting none.", "caveats": ["By our own rule, a cell is partly crystallised if its cations' strongest Bragg peak is over half a perfect crystal's. Glassy ones have 0.15 to 0.4 of it, and some lie between.", "The hybrid's gaps of these glasses can miss those of real films by about 2 eV either way. Silica's is 9.9 eV against a measured 8.9 (Afanas'ev and Stesmans, 2000), and MgO's barriers on GaN are 2.3 eV for holes and 0.1 for electrons, against a measured 1.2 and 2.8 (Supardan and colleagues, 2019)."], "quench_ps": 13.8, "partly_crystallised": false, "strongest_bragg_peak_of_the_cations": 0.132, "barriers_ev": {"electrons": null, "holes": null}, "r2scan_gap_at_one_k_point_ev": 0.113, "largest_force_left_ev_angstrom": 0.093, "structure_from_learned_potential": {"lattice_angstrom": [[9.567, 5.524, 0.0], [-9.567, 5.524, 0.0], [0.0, 0.0, 48.64]], "sites_fractional": [["Ga", 0.9993, 0.5047, 0.5747], ["Ga", 0.1708, 0.8477, 0.5823], ["Ga", 0.0102, 0.0161, 0.5799], ["Ga", 0.1726, 0.3399, 0.5701], ["Ga", 0.3407, 0.6906, 0.5784], ["Ga", 0.3402, 0.1725, 0.5753], ["Ga", 0.5093, 0.516, 0.5779], ["Ga", 0.6728, 0.8392, 0.576], ["Ga", 0.5134, 0.0078, 0.5779], ["Ga", 0.6646, 0.3396, 0.5747], ["Ga", 0.8356, 0.6695, 0.5756], ["Ga", 0.8326, 0.1805, 0.5752], ["N", 0.168, 0.6785, 0.5655], ["N", 0.341, 0.0039, 0.5655], ["N", 0.1745, 0.1739, 0.5622], ["N", 0.3379, 0.5144, 0.5667], ["N", 0.5079, 0.8416, 0.5627], ["N", 0.4988, 0.3439, 0.563], ["N", 0.6728, 0.6743, 0.562], ["N", 0.8406, 0.0131, 0.5656], ["N", 0.6664, 0.1749, 0.5622], ["N", 0.8336, 0.5016, 0.561], ["N", 0.0042, 0.8444, 0.5661], ["N", 0.0054, 0.339, 0.5627], ["Ga", 0.1674, 0.6697, 0.5244], ["Ga", 0.3341, 0.9989, 0.5243], ["Ga", 0.1671, 0.1653, 0.5223], ["Ga", 0.3367, 0.5042, 0.5234], ["Ga", 0.5013, 0.8346, 0.5232], ["Ga", 0.4998, 0.3349, 0.5231], ["Ga", 0.6678, 0.6674, 0.5228], ["Ga", 0.8347, 0.0011, 0.5241], ["Ga", 0.6654, 0.167, 0.5226], ["Ga", 0.8328, 0.5001, 0.5221], ["Ga", 0.0012, 0.8349, 0.5247], ["Ga", 0.9991, 0.3338, 0.5221], ["N", 0.0, 0.5, 0.5103], ["N", 0.1667, 0.8333, 0.5103], ["N", 0.0, 0.0, 0.5103], ["N", 0.1667, 0.3333, 0.5103], ["N", 0.3333, 0.6667, 0.5103], ["N", 0.3333, 0.1667, 0.5103], ["N", 0.5, 0.5, 0.5103], ["N", 0.6667, 0.8333, 0.5103], ["N", 0.5, 0.0, 0.5103], ["N", 0.6667, 0.3333, 0.5103], ["N", 0.8333, 0.6667, 0.5103], ["N", 0.8333, 0.1667, 0.5103], ["Ga", 0.0, 0.5, 0.4701], ["Ga", 0.1667, 0.8333, 0.4701], ["Ga", 0.0, 0.0, 0.4701], ["Ga", 0.1667, 0.3333, 0.4701], ["Ga", 0.3333, 0.6667, 0.4701], ["Ga", 0.3333, 0.1667, 0.4701], ["Ga", 0.5, 0.5, 0.4701], ["Ga", 0.6667, 0.8333, 0.4701], ["Ga", 0.5, 0.0, 0.4701], ["Ga", 0.6667, 0.3333, 0.4701], ["Ga", 0.8333, 0.6667, 0.4701], ["Ga", 0.8333, 0.1667, 0.4701], ["N", 0.1667, 0.6667, 0.4569], ["N", 0.3333, 1.0, 0.4569], ["N", 0.1667, 0.1667, 0.4569], ["N", 0.3333, 0.5, 0.4569], ["N", 0.5, 0.8333, 0.4569], ["N", 0.5, 0.3333, 0.4569], ["N", 0.6667, 0.6667, 0.4569], ["N", 0.8333, 1.0, 0.4569], ["N", 0.6667, 0.1667, 0.4569], ["N", 0.8333, 0.5, 0.4569], ["N", 0.0, 0.8333, 0.4569], ["N", 1.0, 0.3333, 0.4569], ["Ga", 0.1667, 0.6667, 0.4167], ["Ga", 0.3333, 1.0, 0.4167], ["Ga", 0.1667, 0.1667, 0.4167], ["Ga", 0.3333, 0.5, 0.4167], ["Ga", 0.5, 0.8333, 0.4167], ["Ga", 0.5, 0.3333, 0.4167], ["Ga", 0.6667, 0.6667, 0.4167], ["Ga", 0.8333, 1.0, 0.4167], ["Ga", 0.6667, 0.1667, 0.4167], ["Ga", 0.8333, 0.5, 0.4167], ["Ga", 0.0, 0.8333, 0.4167], ["Ga", 1.0, 0.3333, 0.4167], ["N", 0.0, 0.5, 0.4035], ["N", 0.1667, 0.8333, 0.4035], ["N", 0.0, 0.0, 0.4035], ["N", 0.1667, 0.3333, 0.4035], ["N", 0.3333, 0.6667, 0.4035], ["N", 0.3333, 0.1667, 0.4035], ["N", 0.5, 0.5, 0.4035], ["N", 0.6667, 0.8333, 0.4035], ["N", 0.5, 0.0, 0.4035], ["N", 0.6667, 0.3333, 0.4035], ["N", 0.8333, 0.6667, 0.4035], ["N", 0.8333, 0.1667, 0.4035], ["Ga", 0.0, 0.5, 0.3633], ["Ga", 0.1667, 0.8333, 0.3633], ["Ga", 0.0, 0.0, 0.3633], ["Ga", 0.1667, 0.3333, 0.3633], ["Ga", 0.3333, 0.6667, 0.3633], ["Ga", 0.3333, 0.1667, 0.3633], ["Ga", 0.5, 0.5, 0.3633], ["Ga", 0.6667, 0.8333, 0.3633], ["Ga", 0.5, 0.0, 0.3633], ["Ga", 0.6667, 0.3333, 0.3633], ["Ga", 0.8333, 0.6667, 0.3633], ["Ga", 0.8333, 0.1667, 0.3633], ["N", 0.1667, 0.6667, 0.3501], ["N", 0.3333, 1.0, 0.3501], ["N", 0.1667, 0.1667, 0.3501], ["N", 0.3333, 0.5, 0.3501], ["N", 0.5, 0.8333, 0.3501], ["N", 0.5, 0.3333, 0.3501], ["N", 0.6667, 0.6667, 0.3501], ["N", 0.8333, 1.0, 0.3501], ["N", 0.6667, 0.1667, 0.3501], ["N", 0.8333, 0.5, 0.3501], ["N", 0.0, 0.8333, 0.3501], ["N", 1.0, 0.3333, 0.3501], ["H", 0.3333, 1.0, 0.3291], ["H", 0.1667, 0.1667, 0.3291], ["H", 0.3333, 0.5, 0.3291], ["H", 0.5, 0.8333, 0.3291], ["H", 0.6667, 0.6667, 0.3291], ["H", 0.6667, 0.1667, 0.3291], ["H", 0.8333, 0.5, 0.3291], ["H", 0.0, 0.8333, 0.3291], ["H", 1.0, 0.3333, 0.3291], ["Ga", 0.9843, 0.4773, 0.0], ["Ga", 0.1587, 0.831, 0.0017], ["Ga", 0.002, 0.981, 0.9987], ["Ga", 0.1581, 0.3205, 0.0051], ["Ga", 0.3413, 0.6551, 0.0009], ["Ga", 0.3292, 0.1649, 0.0017], ["Ga", 0.5013, 0.4881, 0.003], ["Ga", 0.6449, 0.8142, 0.9976], ["Ga", 0.5015, 0.9851, 0.9998], ["Ga", 0.6575, 0.3174, 0.0017], ["Ga", 0.8306, 0.6561, 0.9966], ["Ga", 0.837, 0.1709, 0.9988], ["N", 0.1627, 0.6558, 0.0081], ["N", 0.3333, 0.9944, 0.0118], ["N", 0.1579, 0.1515, 0.0149], ["N", 0.33, 0.4865, 0.0142], ["N", 0.4936, 0.8223, 0.0161], ["N", 0.4954, 0.3203, 0.0155], ["N", 0.6693, 0.6627, 0.0126], ["N", 0.8295, 0.9904, 0.0068], ["N", 0.6652, 0.1546, 0.0134], ["N", 0.8262, 0.4902, 0.0125], ["N", 0.9891, 0.8154, 0.0153], ["N", 0.998, 0.3264, 0.0166], ["Ga", 0.1662, 0.665, 0.0527], ["Ga", 0.3344, 0.9998, 0.0532], ["Ga", 0.1655, 0.1639, 0.0545], ["Ga", 0.3336, 0.4991, 0.0544], ["Ga", 0.5003, 0.833, 0.0547], ["Ga", 0.4996, 0.3317, 0.0548], ["Ga", 0.669, 0.6678, 0.0529], ["Ga", 0.8329, 0.9987, 0.0518], ["Ga", 0.6667, 0.165, 0.0534], ["Ga", 0.8325, 0.5003, 0.053], ["Ga", 0.9976, 0.8309, 0.0543], ["Ga", 0.9992, 0.3326, 0.0554], ["N", 0.0, 0.5, 0.0666], ["N", 0.1667, 0.8333, 0.0666], ["N", 0.0, 0.0, 0.0666], ["N", 0.1667, 0.3333, 0.0666], ["N", 0.3333, 0.6667, 0.0666], ["N", 0.3333, 0.1667, 0.0666], ["N", 0.5, 0.5, 0.0666], ["N", 0.6667, 0.8333, 0.0666], ["N", 0.5, 0.0, 0.0666], ["N", 0.6667, 0.3333, 0.0666], ["N", 0.8333, 0.6667, 0.0666], ["N", 0.8333, 0.1667, 0.0666], ["Ga", 0.0, 0.5, 0.1068], ["Ga", 0.1667, 0.8333, 0.1068], ["Ga", 0.0, 0.0, 0.1068], ["Ga", 0.1667, 0.3333, 0.1068], ["Ga", 0.3333, 0.6667, 0.1068], ["Ga", 0.3333, 0.1667, 0.1068], ["Ga", 0.5, 0.5, 0.1068], ["Ga", 0.6667, 0.8333, 0.1068], ["Ga", 0.5, 0.0, 0.1068], ["Ga", 0.6667, 0.3333, 0.1068], ["Ga", 0.8333, 0.6667, 0.1068], ["Ga", 0.8333, 0.1667, 0.1068], ["N", 0.1667, 0.6667, 0.12], ["N", 0.3333, 1.0, 0.12], ["N", 0.1667, 0.1667, 0.12], ["N", 0.3333, 0.5, 0.12], ["N", 0.5, 0.8333, 0.12], ["N", 0.5, 0.3333, 0.12], ["N", 0.6667, 0.6667, 0.12], ["N", 0.8333, 1.0, 0.12], ["N", 0.6667, 0.1667, 0.12], ["N", 0.8333, 0.5, 0.12], ["N", 0.0, 0.8333, 0.12], ["N", 1.0, 0.3333, 0.12], ["Ga", 0.1667, 0.6667, 0.1602], ["Ga", 0.3333, 1.0, 0.1602], ["Ga", 0.1667, 0.1667, 0.1602], ["Ga", 0.3333, 0.5, 0.1602], ["Ga", 0.5, 0.8333, 0.1602], ["Ga", 0.5, 0.3333, 0.1602], ["Ga", 0.6667, 0.6667, 0.1602], ["Ga", 0.8333, 1.0, 0.1602], ["Ga", 0.6667, 0.1667, 0.1602], ["Ga", 0.8333, 0.5, 0.1602], ["Ga", 0.0, 0.8333, 0.1602], ["Ga", 1.0, 0.3333, 0.1602], ["N", 0.0, 0.5, 0.1733], ["N", 0.1667, 0.8333, 0.1733], ["N", 0.0, 0.0, 0.1733], ["N", 0.1667, 0.3333, 0.1733], ["N", 0.3333, 0.6667, 0.1733], ["N", 0.3333, 0.1667, 0.1733], ["N", 0.5, 0.5, 0.1733], ["N", 0.6667, 0.8333, 0.1733], ["N", 0.5, 0.0, 0.1733], ["N", 0.6667, 0.3333, 0.1733], ["N", 0.8333, 0.6667, 0.1733], ["N", 0.8333, 0.1667, 0.1733], ["Ga", 0.0, 0.5, 0.2136], ["Ga", 0.1667, 0.8333, 0.2136], ["Ga", 0.0, 0.0, 0.2136], ["Ga", 0.1667, 0.3333, 0.2136], ["Ga", 0.3333, 0.6667, 0.2136], ["Ga", 0.3333, 0.1667, 0.2136], ["Ga", 0.5, 0.5, 0.2136], ["Ga", 0.6667, 0.8333, 0.2136], ["Ga", 0.5, 0.0, 0.2136], ["Ga", 0.6667, 0.3333, 0.2136], ["Ga", 0.8333, 0.6667, 0.2136], ["Ga", 0.8333, 0.1667, 0.2136], ["N", 0.1667, 0.6667, 0.2267], ["N", 0.3333, 1.0, 0.2267], ["N", 0.1667, 0.1667, 0.2267], ["N", 0.3333, 0.5, 0.2267], ["N", 0.5, 0.8333, 0.2267], ["N", 0.5, 0.3333, 0.2267], ["N", 0.6667, 0.6667, 0.2267], ["N", 0.8333, 1.0, 0.2267], ["N", 0.6667, 0.1667, 0.2267], ["N", 0.8333, 0.5, 0.2267], ["N", 0.0, 0.8333, 0.2267], ["N", 1.0, 0.3333, 0.2267], ["H", 0.3333, 1.0, 0.2477], ["H", 0.1667, 0.1667, 0.2477], ["H", 0.3333, 0.5, 0.2477], ["H", 0.5, 0.8333, 0.2477], ["H", 0.6667, 0.6667, 0.2477], ["H", 0.6667, 0.1667, 0.2477], ["H", 0.8333, 0.5, 0.2477], ["H", 0.0, 0.8333, 0.2477], ["H", 1.0, 0.3333, 0.2477], ["N", 0.1132, 0.7823, 0.931], ["N", 0.4068, 0.6001, 0.737], ["B", 0.7155, 0.0793, 0.6244], ["B", 0.8464, 0.4373, 0.7773], ["N", 0.6869, 0.4928, 0.9294], ["N", 0.8958, 0.53, 0.7548], ["B", 0.0174, 0.9477, 0.6781], ["N", 0.8813, 0.8448, 0.6908], ["B", 0.3901, 0.7843, 0.8404], ["N", 0.8957, 0.3353, 0.7846], ["N", 0.0475, 0.0918, 0.6777], ["B", 0.7302, 0.7717, 0.6848], ["B", 0.8355, 0.1841, 0.7201], ["N", 0.7237, 0.0277, 0.7115], ["N", 0.7048, 0.6229, 0.8869], ["B", 0.4579, 0.9603, 0.7532], ["B", 0.9465, 0.3433, 0.6236], ["N", 0.1735, 0.6085, 0.723], ["B", 0.9298, 0.242, 0.7709], ["N", 0.9532, 0.7618, 0.7359], ["N", 0.5781, 0.3281, 0.8355], ["N", 0.5388, 0.94, 0.9633], ["B", 0.372, 0.6299, 0.8012], ["N", 0.8953, 0.3218, 0.9667], ["B", 0.3589, 0.842, 0.7944], ["B", 0.7406, 0.8977, 0.7248], ["Al", 0.4893, 0.1917, 0.6786], ["B", 0.7494, 0.7851, 0.7701], ["B", 0.6433, 0.5672, 0.9121], ["Al", 0.5105, 0.0538, 0.9401], ["N", 0.9659, 0.474, 0.6128], ["B", 0.1752, 0.3859, 0.6445], ["Al", 0.9369, 0.3989, 0.9076], ["B", 0.0852, 0.8112, 0.6438], ["N", 0.7841, 0.6733, 0.7742], ["N", 0.7502, 0.4498, 0.796], ["B", 0.3102, 0.6369, 0.7229], ["B", 0.234, 0.143, 0.8113], ["B", 0.2568, 0.84, 0.9403], ["B", 0.2422, 0.9162, 0.6739], ["B", 0.6094, 0.0113, 0.7301], ["B", 0.8383, 0.9191, 0.8554], ["B", 0.7086, 0.3691, 0.8209], ["N", 0.1409, 0.2741, 0.864], ["N", 0.9998, 0.6639, 0.6448], ["N", 0.5328, 0.052, 0.9028], ["B", 0.9198, 0.7976, 0.7137], ["N", 0.3695, 0.3841, 0.8344], ["N", 0.2614, 0.8095, 0.6864], ["N", 0.2763, 0.178, 0.9615], ["N", 0.8556, 0.3106, 0.7087], ["N", 0.962, 0.14, 0.7842], ["N", 0.3547, 0.4753, 0.8804], ["N", 0.2358, 0.2873, 0.6481], ["B", 0.2049, 0.1819, 0.625], ["B", 0.2887, 0.3784, 0.8591], ["N", 0.3357, 0.1742, 0.6165], ["B", 0.0243, 0.2983, 0.8562], ["B", 0.3281, 0.3848, 0.8049], ["B", 0.3902, 0.8058, 0.682], ["B", 0.5349, 0.808, 0.7726], ["Al", 0.5904, 0.6986, 0.8201], ["B", 0.0618, 0.6677, 0.9129], ["N", 0.6354, 0.7803, 0.7853], ["N", 0.6591, 0.1934, 0.6718], ["N", 0.644, 0.3064, 0.9625], ["N", 0.3244, 0.986, 0.9476], ["N", 0.1063, 0.1153, 0.8245], ["N", 0.3824, 0.1548, 0.7606], ["N", 0.7215, 0.7968, 0.8479], ["B", 0.6095, 0.4179, 0.953], ["B", 0.3496, 0.0553, 0.7824], ["N", 0.3652, 0.3625, 0.7454], ["N", 0.6558, 0.7604, 0.7108], ["B", 0.5181, 0.4177, 0.8296], ["B", 0.9273, 0.5738, 0.622], ["B", 0.4561, 0.1597, 0.735], ["B", 0.4575, 0.9881, 0.8777], ["B", 0.2296, 0.0309, 0.9562], ["B", 0.7108, 0.7033, 0.8678], ["N", 0.6716, 0.8049, 0.6133], ["B", 0.6567, 0.1892, 0.9001], ["N", 0.488, 0.6894, 0.967], ["B", 0.1491, 0.686, 0.7011], ["N", 0.0675, 0.098, 0.6159], ["N", 0.0039, 0.6131, 0.695], ["N", 0.9394, 0.3334, 0.873], ["N", 0.8063, 0.3305, 0.8313], ["N", 0.6773, 0.2568, 0.8739], ["B", 0.0364, 0.3585, 0.9547], ["N", 0.5283, 0.4763, 0.9654], ["N", 0.4908, 0.8815, 0.6608], ["B", 0.5047, 0.6914, 0.7154], ["N", 0.1763, 0.6475, 0.8998], ["B", 0.7645, 0.2965, 0.9498], ["N", 0.9237, 0.5608, 0.9126], ["Al", 0.7228, 0.3047, 0.6384], ["N", 0.412, 0.6745, 0.8302], ["B", 0.3435, 0.258, 0.7653], ["N", 0.5732, 0.0047, 0.6156], ["N", 0.8065, 0.2225, 0.6151], ["N", 0.8904, 0.6729, 0.9574], ["N", 0.5651, 0.5399, 0.6167], ["N", 0.0291, 0.3082, 0.64], ["B", 0.3065, 0.6418, 0.6325], ["B", 0.8802, 0.6539, 0.7551], ["B", 0.377, 0.3141, 0.7175], ["N", 0.3646, 0.7582, 0.6168], ["B", 0.0219, 0.1705, 0.8112], ["N", 0.6132, 0.3418, 0.615], ["B", 0.7152, 0.8678, 0.6394], ["N", 0.1148, 0.2911, 0.9646], ["N", 0.2645, 0.5268, 0.6453], ["B", 0.557, 0.2193, 0.8555], ["B", 0.2028, 0.6029, 0.9284], ["B", 0.4311, 0.535, 0.901], ["B", 0.0736, 0.1316, 0.8534], ["B", 0.3593, 0.0001, 0.8308], ["N", 0.5258, 0.5882, 0.9221], ["N", 0.3106, 0.7392, 0.9428], ["B", 0.4747, 0.2866, 0.6285], ["N", 0.2999, 0.3148, 0.6926], ["N", 0.3671, 0.9412, 0.775], ["N", 0.397, 0.831, 0.8708], ["B", 0.8993, 0.3126, 0.814], ["B", 0.3638, 0.3325, 0.6653], ["N", 0.8143, 0.5947, 0.612], ["N", 0.3462, 0.0412, 0.6596], ["B", 0.897, 0.0599, 0.7592], ["B", 0.1763, 0.2165, 0.6778], ["N", 0.2832, 0.2555, 0.7911], ["N", 0.1006, 0.8897, 0.6699], ["N", 0.9884, 0.2657, 0.8265], ["Al", 0.9761, 0.4973, 0.7241], ["N", 0.309, 0.064, 0.8108], ["N", 0.3492, 0.8653, 0.8233], ["B", 0.0232, 0.7939, 0.9518], ["N", 0.4811, 0.3272, 0.6567], ["N", 0.7602, 0.2535, 0.9222], ["N", 0.1781, 0.8978, 0.6214], ["N", 0.0907, 0.927, 0.9669], ["B", 0.1961, 0.2366, 0.9595], ["N", 0.0981, 0.4652, 0.9343], ["B", 0.6298, 0.6777, 0.6284], ["N", 0.6832, 0.7467, 0.6567], ["B", 0.8112, 0.3103, 0.8602], ["Al", 0.9696, 0.1203, 0.6447], ["N", 0.6067, 0.5439, 0.8142], ["N", 0.3515, 0.5026, 0.7875], ["N", 0.9486, 0.0241, 0.8648], ["N", 0.8291, 0.4321, 0.6651], ["B", 0.4743, 0.8816, 0.6315], ["N", 0.3928, 0.743, 0.784], ["N", 0.512, 0.0659, 0.732], ["N", 0.8147, 0.9157, 0.7502], ["B", 0.4505, 0.7922, 0.956], ["B", 0.6707, 0.4991, 0.6163], ["Al", 0.6544, 0.0235, 0.6744], ["N", 0.4428, 0.0714, 0.8559], ["B", 0.7872, 0.3179, 0.6839], ["B", 0.2893, 0.7364, 0.8857], ["B", 0.7109, 0.5578, 0.7946], ["N", 0.9054, 0.1792, 0.7438], ["N", 0.7719, 0.0183, 0.6455], ["N", 0.4547, 0.2427, 0.7132], ["B", 0.8376, 0.574, 0.9333], ["N", 0.5551, 0.9091, 0.7518], ["B", 0.9452, 0.574, 0.6689], ["B", 0.3725, 0.4894, 0.7566], ["N", 0.4118, 0.726, 0.702], ["B", 0.2896, 0.03, 0.6326], ["B", 0.508, 0.5812, 0.952]]}, "structure_after_r2scan": {"lattice_angstrom": [[9.567, 5.524, 0.0], [-9.567, 5.524, 0.0], [0.0, 0.0, 48.64]], "sites_fractional": [["Ga", 0.9975, 0.5049, 0.5748], ["Ga", 0.1696, 0.8488, 0.5825], ["Ga", 0.0072, 0.0161, 0.5801], ["Ga", 0.1699, 0.3379, 0.5712], ["Ga", 0.3392, 0.6907, 0.5785], ["Ga", 0.3381, 0.1733, 0.5755], ["Ga", 0.5079, 0.5163, 0.5781], ["Ga", 0.671, 0.8399, 0.5762], ["Ga", 0.512, 0.0083, 0.5778], ["Ga", 0.6626, 0.34, 0.5754], ["Ga", 0.8332, 0.6704, 0.5759], ["Ga", 0.8305, 0.1817, 0.5759], ["N", 0.1667, 0.6791, 0.5653], ["N", 0.3397, 0.005, 0.5653], ["N", 0.1727, 0.1732, 0.5621], ["N", 0.3356, 0.5136, 0.5664], ["N", 0.5059, 0.8419, 0.5625], ["N", 0.4973, 0.3443, 0.5628], ["N", 0.6712, 0.6749, 0.5618], ["N", 0.8388, 0.0147, 0.5653], ["N", 0.6653, 0.1761, 0.5621], ["N", 0.8313, 0.5016, 0.561], ["N", 0.0024, 0.8447, 0.5659], ["N", 0.0037, 0.339, 0.5629], ["Ga", 0.1672, 0.6699, 0.5247], ["Ga", 0.334, 0.9991, 0.5246], ["Ga", 0.167, 0.1655, 0.5225], ["Ga", 0.3362, 0.504, 0.5239], ["Ga", 0.5011, 0.8346, 0.5233], ["Ga", 0.4997, 0.335, 0.5233], ["Ga", 0.6678, 0.6675, 0.523], ["Ga", 0.8345, 0.0016, 0.5245], ["Ga", 0.6654, 0.1673, 0.5228], ["Ga", 0.8324, 0.4999, 0.5224], ["Ga", 0.0009, 0.835, 0.525], ["Ga", 0.999, 0.3337, 0.5225], ["N", 0.0, 0.5, 0.5103], ["N", 0.1667, 0.8333, 0.5103], ["N", 0.0, 0.0, 0.5103], ["N", 0.1667, 0.3333, 0.5103], ["N", 0.3333, 0.6667, 0.5103], ["N", 0.3333, 0.1667, 0.5103], ["N", 0.5, 0.5, 0.5103], ["N", 0.6667, 0.8333, 0.5103], ["N", 0.5, 0.0, 0.5103], ["N", 0.6667, 0.3333, 0.5103], ["N", 0.8333, 0.6667, 0.5103], ["N", 0.8333, 0.1667, 0.5103], ["Ga", 0.0, 0.5, 0.4701], ["Ga", 0.1667, 0.8333, 0.4701], ["Ga", 0.0, 0.0, 0.4701], ["Ga", 0.1667, 0.3333, 0.4701], ["Ga", 0.3333, 0.6667, 0.4701], ["Ga", 0.3333, 0.1667, 0.4701], ["Ga", 0.5, 0.5, 0.4701], ["Ga", 0.6667, 0.8333, 0.4701], ["Ga", 0.5, 0.0, 0.4701], ["Ga", 0.6667, 0.3333, 0.4701], ["Ga", 0.8333, 0.6667, 0.4701], ["Ga", 0.8333, 0.1667, 0.4701], ["N", 0.1667, 0.6667, 0.4569], ["N", 0.3333, 1.0, 0.4569], ["N", 0.1667, 0.1667, 0.4569], ["N", 0.3333, 0.5, 0.4569], ["N", 0.5, 0.8333, 0.4569], ["N", 0.5, 0.3333, 0.4569], ["N", 0.6667, 0.6667, 0.4569], ["N", 0.8333, 1.0, 0.4569], ["N", 0.6667, 0.1667, 0.4569], ["N", 0.8333, 0.5, 0.4569], ["N", 0.0, 0.8333, 0.4569], ["N", 1.0, 0.3333, 0.4569], ["Ga", 0.1667, 0.6667, 0.4167], ["Ga", 0.3333, 1.0, 0.4167], ["Ga", 0.1667, 0.1667, 0.4167], ["Ga", 0.3333, 0.5, 0.4167], ["Ga", 0.5, 0.8333, 0.4167], ["Ga", 0.5, 0.3333, 0.4167], ["Ga", 0.6667, 0.6667, 0.4167], ["Ga", 0.8333, 1.0, 0.4167], ["Ga", 0.6667, 0.1667, 0.4167], ["Ga", 0.8333, 0.5, 0.4167], ["Ga", 0.0, 0.8333, 0.4167], ["Ga", 1.0, 0.3333, 0.4167], ["N", 0.0, 0.5, 0.4035], ["N", 0.1667, 0.8333, 0.4035], ["N", 0.0, 0.0, 0.4035], ["N", 0.1667, 0.3333, 0.4035], ["N", 0.3333, 0.6667, 0.4035], ["N", 0.3333, 0.1667, 0.4035], ["N", 0.5, 0.5, 0.4035], ["N", 0.6667, 0.8333, 0.4035], ["N", 0.5, 0.0, 0.4035], ["N", 0.6667, 0.3333, 0.4035], ["N", 0.8333, 0.6667, 0.4035], ["N", 0.8333, 0.1667, 0.4035], ["Ga", 0.0, 0.5, 0.3633], ["Ga", 0.1667, 0.8333, 0.3633], ["Ga", 0.0, 0.0, 0.3633], ["Ga", 0.1667, 0.3333, 0.3633], ["Ga", 0.3333, 0.6667, 0.3633], ["Ga", 0.3333, 0.1667, 0.3633], ["Ga", 0.5, 0.5, 0.3633], ["Ga", 0.6667, 0.8333, 0.3633], ["Ga", 0.5, 0.0, 0.3633], ["Ga", 0.6667, 0.3333, 0.3633], ["Ga", 0.8333, 0.6667, 0.3633], ["Ga", 0.8333, 0.1667, 0.3633], ["N", 0.1667, 0.6667, 0.3501], ["N", 0.3333, 1.0, 0.3501], ["N", 0.1667, 0.1667, 0.3501], ["N", 0.3333, 0.5, 0.3501], ["N", 0.5, 0.8333, 0.3501], ["N", 0.5, 0.3333, 0.3501], ["N", 0.6667, 0.6667, 0.3501], ["N", 0.8333, 1.0, 0.3501], ["N", 0.6667, 0.1667, 0.3501], ["N", 0.8333, 0.5, 0.3501], ["N", 0.0, 0.8333, 0.3501], ["N", 1.0, 0.3333, 0.3501], ["H", 0.3333, 1.0, 0.3291], ["H", 0.1667, 0.1667, 0.3291], ["H", 0.3333, 0.5, 0.3291], ["H", 0.5, 0.8333, 0.3291], ["H", 0.6667, 0.6667, 0.3291], ["H", 0.6667, 0.1667, 0.3291], ["H", 0.8333, 0.5, 0.3291], ["H", 0.0, 0.8333, 0.3291], ["H", 1.0, 0.3333, 0.3291], ["Ga", 0.9847, 0.4782, 0.9992], ["Ga", 0.1605, 0.8338, 0.0011], ["Ga", 0.0049, 0.9823, 0.9984], ["Ga", 0.1588, 0.321, 0.0043], ["Ga", 0.3429, 0.6567, 0.0001], ["Ga", 0.3313, 0.167, 0.0013], ["Ga", 0.5025, 0.4898, 0.0021], ["Ga", 0.6461, 0.8156, 0.997], ["Ga", 0.5043, 0.9869, 0.9992], ["Ga", 0.6595, 0.3206, 0.001], ["Ga", 0.833, 0.6583, 0.9963], ["Ga", 0.8385, 0.1735, 0.9979], ["N", 0.164, 0.6575, 0.0081], ["N", 0.3358, 0.9972, 0.0118], ["N", 0.1601, 0.1535, 0.0147], ["N", 0.3311, 0.4878, 0.0138], ["N", 0.4946, 0.8236, 0.0159], ["N", 0.4971, 0.3226, 0.0152], ["N", 0.6704, 0.6642, 0.0125], ["N", 0.8319, 0.9927, 0.0067], ["N", 0.6671, 0.1571, 0.013], ["N", 0.8281, 0.4921, 0.0126], ["N", 0.9904, 0.8166, 0.0154], ["N", 0.9997, 0.3277, 0.0164], ["Ga", 0.1662, 0.665, 0.0522], ["Ga", 0.3347, 0.0001, 0.0529], ["Ga", 0.1656, 0.1642, 0.0543], ["Ga", 0.3336, 0.4993, 0.0539], ["Ga", 0.5002, 0.833, 0.0545], ["Ga", 0.4998, 0.332, 0.0545], ["Ga", 0.6693, 0.6681, 0.0525], ["Ga", 0.833, 0.9989, 0.0513], ["Ga", 0.6669, 0.1653, 0.0531], ["Ga", 0.8328, 0.5006, 0.0528], ["Ga", 0.9975, 0.8308, 0.0542], ["Ga", 0.9993, 0.3327, 0.055], ["N", 0.0, 0.5, 0.0666], ["N", 0.1667, 0.8333, 0.0666], ["N", 0.0, 0.0, 0.0666], ["N", 0.1667, 0.3333, 0.0666], ["N", 0.3333, 0.6667, 0.0666], ["N", 0.3333, 0.1667, 0.0666], ["N", 0.5, 0.5, 0.0666], ["N", 0.6667, 0.8333, 0.0666], ["N", 0.5, 0.0, 0.0666], ["N", 0.6667, 0.3333, 0.0666], ["N", 0.8333, 0.6667, 0.0666], ["N", 0.8333, 0.1667, 0.0666], ["Ga", 0.0, 0.5, 0.1068], ["Ga", 0.1667, 0.8333, 0.1068], ["Ga", 0.0, 0.0, 0.1068], ["Ga", 0.1667, 0.3333, 0.1068], ["Ga", 0.3333, 0.6667, 0.1068], ["Ga", 0.3333, 0.1667, 0.1068], ["Ga", 0.5, 0.5, 0.1068], ["Ga", 0.6667, 0.8333, 0.1068], ["Ga", 0.5, 0.0, 0.1068], ["Ga", 0.6667, 0.3333, 0.1068], ["Ga", 0.8333, 0.6667, 0.1068], ["Ga", 0.8333, 0.1667, 0.1068], ["N", 0.1667, 0.6667, 0.12], ["N", 0.3333, 1.0, 0.12], ["N", 0.1667, 0.1667, 0.12], ["N", 0.3333, 0.5, 0.12], ["N", 0.5, 0.8333, 0.12], ["N", 0.5, 0.3333, 0.12], ["N", 0.6667, 0.6667, 0.12], ["N", 0.8333, 1.0, 0.12], ["N", 0.6667, 0.1667, 0.12], ["N", 0.8333, 0.5, 0.12], ["N", 0.0, 0.8333, 0.12], ["N", 1.0, 0.3333, 0.12], ["Ga", 0.1667, 0.6667, 0.1602], ["Ga", 0.3333, 1.0, 0.1602], ["Ga", 0.1667, 0.1667, 0.1602], ["Ga", 0.3333, 0.5, 0.1602], ["Ga", 0.5, 0.8333, 0.1602], ["Ga", 0.5, 0.3333, 0.1602], ["Ga", 0.6667, 0.6667, 0.1602], ["Ga", 0.8333, 1.0, 0.1602], ["Ga", 0.6667, 0.1667, 0.1602], ["Ga", 0.8333, 0.5, 0.1602], ["Ga", 0.0, 0.8333, 0.1602], ["Ga", 1.0, 0.3333, 0.1602], ["N", 0.0, 0.5, 0.1733], ["N", 0.1667, 0.8333, 0.1733], ["N", 0.0, 0.0, 0.1733], ["N", 0.1667, 0.3333, 0.1733], ["N", 0.3333, 0.6667, 0.1733], ["N", 0.3333, 0.1667, 0.1733], ["N", 0.5, 0.5, 0.1733], ["N", 0.6667, 0.8333, 0.1733], ["N", 0.5, 0.0, 0.1733], ["N", 0.6667, 0.3333, 0.1733], ["N", 0.8333, 0.6667, 0.1733], ["N", 0.8333, 0.1667, 0.1733], ["Ga", 0.0, 0.5, 0.2136], ["Ga", 0.1667, 0.8333, 0.2136], ["Ga", 0.0, 0.0, 0.2136], ["Ga", 0.1667, 0.3333, 0.2136], ["Ga", 0.3333, 0.6667, 0.2136], ["Ga", 0.3333, 0.1667, 0.2136], ["Ga", 0.5, 0.5, 0.2136], ["Ga", 0.6667, 0.8333, 0.2136], ["Ga", 0.5, 0.0, 0.2136], ["Ga", 0.6667, 0.3333, 0.2136], ["Ga", 0.8333, 0.6667, 0.2136], ["Ga", 0.8333, 0.1667, 0.2136], ["N", 0.1667, 0.6667, 0.2267], ["N", 0.3333, 1.0, 0.2267], ["N", 0.1667, 0.1667, 0.2267], ["N", 0.3333, 0.5, 0.2267], ["N", 0.5, 0.8333, 0.2267], ["N", 0.5, 0.3333, 0.2267], ["N", 0.6667, 0.6667, 0.2267], ["N", 0.8333, 1.0, 0.2267], ["N", 0.6667, 0.1667, 0.2267], ["N", 0.8333, 0.5, 0.2267], ["N", 0.0, 0.8333, 0.2267], ["N", 1.0, 0.3333, 0.2267], ["H", 0.3333, 1.0, 0.2477], ["H", 0.1667, 0.1667, 0.2477], ["H", 0.3333, 0.5, 0.2477], ["H", 0.5, 0.8333, 0.2477], ["H", 0.6667, 0.6667, 0.2477], ["H", 0.6667, 0.1667, 0.2477], ["H", 0.8333, 0.5, 0.2477], ["H", 0.0, 0.8333, 0.2477], ["H", 1.0, 0.3333, 0.2477], ["N", 0.1192, 0.7863, 0.9311], ["N", 0.4053, 0.6054, 0.7366], ["B", 0.7116, 0.0801, 0.6245], ["B", 0.849, 0.4492, 0.7775], ["N", 0.6918, 0.5011, 0.9288], ["N", 0.8941, 0.5388, 0.7545], ["B", 0.0131, 0.9491, 0.6778], ["N", 0.8753, 0.8453, 0.6892], ["B", 0.3927, 0.7925, 0.8395], ["N", 0.9002, 0.3487, 0.7845], ["N", 0.0456, 0.0944, 0.6777], ["B", 0.7241, 0.7754, 0.6849], ["B", 0.8298, 0.1905, 0.7202], ["N", 0.7213, 0.0332, 0.7113], ["N", 0.7085, 0.6285, 0.8859], ["B", 0.4573, 0.9684, 0.7531], ["B", 0.9432, 0.3467, 0.6245], ["N", 0.1699, 0.6121, 0.7224], ["B", 0.929, 0.2516, 0.7708], ["N", 0.9497, 0.7694, 0.7352], ["N", 0.5818, 0.3385, 0.8356], ["N", 0.5457, 0.9441, 0.963], ["B", 0.3727, 0.6369, 0.8007], ["N", 0.8999, 0.3258, 0.9664], ["B", 0.3593, 0.8492, 0.794], ["B", 0.7394, 0.9067, 0.7246], ["Al", 0.4828, 0.1958, 0.6786], ["B", 0.7498, 0.7956, 0.7701], ["B", 0.6461, 0.5737, 0.9111], ["Al", 0.5152, 0.0533, 0.9388], ["N", 0.9653, 0.4765, 0.6125], ["B", 0.1688, 0.3891, 0.6457], ["Al", 0.9401, 0.4056, 0.9067], ["B", 0.0809, 0.8131, 0.6438], ["N", 0.7848, 0.6839, 0.7742], ["N", 0.7547, 0.4629, 0.7965], ["B", 0.3073, 0.6407, 0.7225], ["B", 0.2359, 0.1509, 0.811], ["B", 0.2629, 0.8443, 0.9398], ["B", 0.2394, 0.9198, 0.6734], ["B", 0.6054, 0.0153, 0.7299], ["B", 0.8463, 0.9291, 0.8558], ["B", 0.7129, 0.3812, 0.8211], ["N", 0.1444, 0.2845, 0.864], ["N", 0.996, 0.6673, 0.6445], ["N", 0.5371, 0.0592, 0.9021], ["B", 0.9139, 0.7996, 0.7126], ["N", 0.3734, 0.3945, 0.8343], ["N", 0.2574, 0.8123, 0.6855], ["N", 0.2806, 0.1803, 0.9609], ["N", 0.8495, 0.3164, 0.7085], ["N", 0.9619, 0.1494, 0.7841], ["N", 0.3566, 0.4936, 0.8796], ["N", 0.2317, 0.2922, 0.6476], ["B", 0.2007, 0.1877, 0.6248], ["B", 0.2918, 0.3904, 0.8585], ["N", 0.3301, 0.1783, 0.6161], ["B", 0.0295, 0.31, 0.8555], ["B", 0.3304, 0.3924, 0.8047], ["B", 0.386, 0.8079, 0.6817], ["B", 0.5333, 0.8154, 0.7723], ["Al", 0.5935, 0.7097, 0.8201], ["B", 0.0677, 0.6739, 0.9122], ["N", 0.6357, 0.7912, 0.7854], ["N", 0.6526, 0.1956, 0.6716], ["N", 0.6516, 0.3166, 0.9621], ["N", 0.3307, 0.989, 0.9478], ["N", 0.1087, 0.1261, 0.824], ["N", 0.38, 0.1602, 0.7602], ["N", 0.7241, 0.8103, 0.8487], ["B", 0.614, 0.4245, 0.9521], ["B", 0.3499, 0.063, 0.7823], ["N", 0.3624, 0.3683, 0.745], ["N", 0.6532, 0.7695, 0.7104], ["B", 0.5224, 0.4293, 0.8298], ["B", 0.9249, 0.5749, 0.6222], ["B", 0.4528, 0.1647, 0.7347], ["B", 0.4621, 0.9969, 0.8767], ["B", 0.2357, 0.0334, 0.9561], ["B", 0.7117, 0.7133, 0.8678], ["N", 0.6762, 0.8084, 0.613], ["B", 0.6608, 0.1973, 0.8994], ["N", 0.4908, 0.6924, 0.9669], ["B", 0.1454, 0.6894, 0.7005], ["N", 0.0624, 0.106, 0.6154], ["N", 0.9996, 0.6172, 0.6946], ["N", 0.9442, 0.3445, 0.8726], ["N", 0.81, 0.3407, 0.8312], ["N", 0.6813, 0.2666, 0.8737], ["B", 0.0428, 0.3643, 0.954], ["N", 0.5311, 0.4806, 0.9648], ["N", 0.486, 0.8848, 0.6602], ["B", 0.502, 0.6973, 0.7154], ["N", 0.1828, 0.654, 0.8995], ["B", 0.7691, 0.3029, 0.9492], ["N", 0.9295, 0.5678, 0.9123], ["Al", 0.7156, 0.3043, 0.6388], ["N", 0.4141, 0.6822, 0.8298], ["B", 0.3431, 0.2647, 0.7651], ["N", 0.5706, 0.0049, 0.6151], ["N", 0.8027, 0.2244, 0.6151], ["N", 0.8957, 0.6759, 0.9574], ["N", 0.5628, 0.5417, 0.6164], ["N", 0.0222, 0.3109, 0.6417], ["B", 0.3023, 0.6432, 0.6332], ["B", 0.8784, 0.6626, 0.7549], ["B", 0.3723, 0.3185, 0.7174], ["N", 0.3627, 0.7568, 0.6165], ["B", 0.0266, 0.1833, 0.8107], ["N", 0.6071, 0.3406, 0.6149], ["B", 0.7092, 0.8689, 0.6396], ["N", 0.119, 0.2935, 0.9641], ["N", 0.2581, 0.5304, 0.6468], ["B", 0.5609, 0.2293, 0.8551], ["B", 0.2103, 0.6082, 0.9273], ["B", 0.4337, 0.5479, 0.9003], ["B", 0.0792, 0.1417, 0.853], ["B", 0.3617, 0.0081, 0.8303], ["N", 0.5293, 0.5946, 0.9215], ["N", 0.3185, 0.7458, 0.942], ["B", 0.4689, 0.2896, 0.6284], ["N", 0.2953, 0.3198, 0.6924], ["N", 0.3678, 0.9493, 0.7749], ["N", 0.4019, 0.8402, 0.8703], ["B", 0.9047, 0.3253, 0.8138], ["B", 0.3585, 0.3363, 0.6652], ["N", 0.8102, 0.593, 0.6116], ["N", 0.3423, 0.0453, 0.6587], ["B", 0.894, 0.0681, 0.7594], ["B", 0.1728, 0.2194, 0.6781], ["N", 0.2862, 0.2639, 0.7911], ["N", 0.0976, 0.8925, 0.6698], ["N", 0.9945, 0.2792, 0.8261], ["Al", 0.9718, 0.5024, 0.7241], ["N", 0.3103, 0.0716, 0.8108], ["N", 0.3511, 0.8737, 0.823], ["B", 0.0295, 0.7958, 0.9519], ["N", 0.4754, 0.3308, 0.6563], ["N", 0.7649, 0.2591, 0.9219], ["N", 0.1736, 0.9001, 0.6209], ["N", 0.098, 0.9288, 0.9675], ["B", 0.2017, 0.2406, 0.9585], ["N", 0.1046, 0.4727, 0.9344], ["B", 0.6299, 0.6805, 0.6285], ["N", 0.6732, 0.7466, 0.6566], ["B", 0.8152, 0.3212, 0.8599], ["Al", 0.9643, 0.1234, 0.6456], ["N", 0.6112, 0.5562, 0.8148], ["N", 0.3529, 0.5095, 0.7872], ["N", 0.9581, 0.0321, 0.8657], ["N", 0.8248, 0.4353, 0.6644], ["B", 0.4709, 0.882, 0.6311], ["N", 0.39, 0.7481, 0.7834], ["N", 0.51, 0.072, 0.7314], ["N", 0.8134, 0.9244, 0.7499], ["B", 0.4557, 0.7964, 0.9554], ["B", 0.6668, 0.4989, 0.6163], ["Al", 0.6491, 0.0264, 0.6748], ["N", 0.4479, 0.0805, 0.8552], ["B", 0.7816, 0.3223, 0.6838], ["B", 0.2947, 0.7418, 0.8846], ["B", 0.7148, 0.57, 0.7949], ["N", 0.8994, 0.1867, 0.744], ["N", 0.7669, 0.0196, 0.6458], ["N", 0.4485, 0.2462, 0.7128], ["B", 0.842, 0.5797, 0.9326], ["N", 0.5526, 0.9153, 0.7514], ["B", 0.9406, 0.5775, 0.6687], ["B", 0.371, 0.4953, 0.7564], ["N", 0.4086, 0.7299, 0.7015], ["B", 0.2847, 0.0335, 0.6322], ["B", 0.5113, 0.5854, 0.9511]]}, "definitions": "The barrier for holes is the channel's valence edge less the insulator's, and that for electrons is the insulator's conduction edge less the channel's. By our own rule, the glass's valence edge passes over one filled level for every 20 anions, which in oxides usually puts it 0.2 to 0.7 eV under the highest, and with nitrogen can put it further. Its conduction edge passes over up to as many empty levels that are spread over fewer than ten atoms.", "notes_on_the_results": {"why_null": "Most of this design's stacks have no gap, so charge can cross their interfaces and pin the line-up. The mean barriers are left null, as are those of each stack with no gap."}, "run_times": ["r²SCAN and HSE06 on the channel's crystal (4 atoms): 11 s on 16 vCPUs (Intel Xeon).", "melt, quench and vibrations of the glass with PET-MAD, 6 runs (154 atoms): 3,188 to 6,088 s each on 4 vCPUs (AMD EPYC).", "r²SCAN relaxation of the glass in the DFT code, 5 runs (154 atoms): 129 to 346 s each on 16 vCPUs (AMD EPYC, Intel Xeon).", "levels of the glass in the DFT code, once with HSE06 and twice with dielectric-dependent PBE0, 5 runs (154 atoms): 174 to 491 s each on 16 vCPUs (AMD EPYC, Intel Xeon).", "r²SCAN relaxation of the glass in the DFT code, with no result: 272 s on 16 vCPUs (AMD EPYC).", "melt and quench of the insulator on the channel with PET-MAD, 10 runs (340 atoms): 1,468 to 4,563 s each on 16 vCPUs (AMD EPYC, Intel Xeon).", "r²SCAN relaxation of the stack in the DFT code, 10 runs (430 atoms): 308 to 1,244 s each on 16 vCPUs (AMD EPYC, Intel Xeon)."]}